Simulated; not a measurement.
{"formula": "Gd2CoGa8", "space_group": "P4/mmm", "property": "relaxed structure and formation energy", "method": {"name": "r²SCAN", "program": "dft", "known_error": "On alloys and other crystals with few anions or none in our tests, it missed measured formation enthalpies by 0.05 eV per atom and volumes by 1.5% on average. Its competing phases and elements may have used one too. Put on one zero, their energies agreed within 0.13 meV per atom in nine of ten, but about one magnetic run in fifty ended in another state."}, "notes": ["A learned potential took the relaxation's first steps, and DFT finished it. No distortion of lower symmetry was looked for, except any that an order of spins or orbitals brings, so the crystal may be unstable against one.", "The hull is built from a list of measured and predicted phases of these elements, in the same method. Most of those were relaxed by a learned potential and then loosely by DFT, which in a few left the potential's cell as it was.", "In our tests the cohesive energies of 22 transition metals missed by 0.4 eV per atom on average, and a compound carries its elements' errors in proportion.", "The states at the Fermi level are averaged over about 0.1 eV.", "A label such as Ga1 counts that element's sites, in the structure's order.", "Our list of phases has no other structure of this formula, so none was compared.", "r²SCAN puts the magnetic metals Cr, Fe and Co too low in energy beside many of their compounds, so one that has been made can seem unstable, most of all where that element is among its competing phases. In our tests, the formation energies of CoSb, Co₂P, Zr₂Co, HfCo₂, FeGe, FeSi and Cr₃Si lay about 0.1 to 0.2 eV per atom above measured ones, but those of Pt's alloys with Cr or Fe (CrPt₃, FePt, FePt₃ and Fe₃Pt) lay about as far below.", "r²SCAN can choose the wrong magnetic order in a metal."], "values": {"formation_energy_eV_per_atom": -0.466, "energy_above_hull_meV_per_atom": 23, "cohesive_energy_eV_per_atom": 3.69, "band_gap_eV": 0.0, "states_at_fermi_level_per_eV_per_atom": 0.35, "unenhanced_sommerfeld_coefficient_mJ_per_K2_per_mol_of_atoms": 0.82, "density_g_per_cm3": 7.84, "volume_Å3_per_atom": 17.93, "magnetic_order": "antiferromagnetic", "kind_of_order_is_decided_in_this_method": true, "net_moment_μB_per_formula_unit": 0.0, "dimensions_of_bonding": 3, "is_polar": false, "nearest_neighbours_Å": {"Co–Ga": 2.46, "Ga–Ga": 2.54, "Gd–Ga": 2.98}, "neighbours": {"Gd": "12 Ga (8 at 2.98 and 4 at 3.02 Å)", "Co": "8 Ga at 2.46 Å [cube]", "Ga1": "8 Ga (4 at 2.98 and 4 at 3.04 Å) and 4 Gd at 3.02 Å [cuboctahedron]", "Ga2": "8 Ga (4 at 2.96 and 4 at 3.04 Å) and 4 Gd at 2.98 Å [cuboctahedron]", "Ga3": "2 Co at 2.46 Å, 7 Ga (1 at 2.54, 2 at 2.96 and 4 at 2.98 Å) and 2 Gd at 2.98 Å"}, "shortest_distances_of_other_pairs_Å": {"Gd–Co": 3.38}, "lowest_mixture_of_other_formulas": [{"formula": "Gd4Co3Ga16", "space_group": "P4/mmm", "share_of_atoms": 0.697, "formation_energy_eV_per_atom": -0.499, "structure_is_from": "the Materials Project"}, {"formula": "GdGa3", "space_group": "P6_3/mmc", "share_of_atoms": 0.162, "formation_energy_eV_per_atom": -0.574, "structure_is_from": "the Materials Project"}, {"formula": "GdGa6", "space_group": "P4/nbm", "share_of_atoms": 0.141, "formation_energy_eV_per_atom": -0.344, "structure_is_from": "the Materials Project"}], "energy_above_that_mixture_meV_per_atom": 23}, "structure": {"cell": {"a": 4.219, "c": 11.08}, "sites": [["Gd", "2g", 0, 0, 0.3047], ["Co", "1a", 0, 0, 0], ["Ga", "2e", 0, 0.5, 0.5], ["Ga", "2h", 0.5, 0.5, 0.3024], ["Ga", "4i", 0, 0.5, 0.1147]], "relaxed_in": "r²SCAN", "before_relaxation": {"source": "a calculated one from the Materials Project", "space_group": "P4/mmm", "cell": {"a": 4.219, "c": 11.084}, "sites": [["Gd", "2g", 0, 0, 0.3051], ["Co", "1a", 0, 0, 0], ["Ga", "2e", 0, 0.5, 0.5], ["Ga", "2h", 0.5, 0.5, 0.3044], ["Ga", "4i", 0, 0.5, 0.1145]]}}, "measured": ["The measured magnetic order of its Gd atoms is antiferromagnetic, at 2 K, by magnetisation measurements, on a single crystal (Joshi et al., arXiv:0801.4518, 2008).", "The measured Néel temperature of its Gd atoms is 20 K, from the heat capacity, on a single crystal (Joshi et al., arXiv:0903.1607, 2009).", "The measured direction of the moments of its Gd atoms is in the basal plane (quoted by Tam et al., arXiv:2603.08524, 2026).", "The measured Weiss temperature is −69 K, along a, with the field along a, from the magnetic susceptibility, on a single crystal (Joshi et al., arXiv:0801.4518, 2008).", "The measured Weiss temperature is −67 K, along c, from the magnetic susceptibility, on a single crystal (Joshi et al., arXiv:0801.4518, 2008).", "The measured effective moment of the f ion is 7.9 μB, along c, from the magnetic susceptibility, on a single crystal (Joshi et al., arXiv:0801.4518, 2008).", "The measured effective moment of the f ion is 7.94 μB, in the basal plane, with the field along a, from the magnetic susceptibility, on a single crystal (Joshi et al., arXiv:0801.4518, 2008).", "A real order can be non-collinear, or repeat over a longer distance than any of the few arrangements that are calculated."], "notes_on_the_results": {"notes": ["The formation energy is relative to ferromagnetic hcp Gd, ferromagnetic fcc Co (lower in r²SCAN than its usual form) and α-Ga.", "The relaxed crystal is itself among the listed phases, one from the Materials Project, and the Materials Project or the COD lists a sample in its space group."]}, "run_times": {"relaxation_and_ground_state": ["r²SCAN single point, 3 runs (11 atoms, spin-polarised): from 19 s (50 k-points) to 33 s (256 k-points, light settings) on 4 vCPUs (AMD EPYC), summing to 73 s.", "r²SCAN single point, 13 runs (spin-polarised): from 13 s (22 atoms, 128 k-points, light settings) to 45 s (22 atoms, 240 k-points) on 16 vCPUs (AMD EPYC), summing to 4.5 min.", "r²SCAN relaxation, 2 runs (spin-polarised): 15 s (11 atoms, 196 k-points, 5 steps) and 69 s (22 atoms, 240 k-points, 4 steps) on 16 vCPUs (AMD EPYC).", "r²SCAN single point with band energies (22 atoms, 240 k-points, bands at 135 k-points, spin-polarised): 85 s on 16 vCPUs (AMD EPYC).", "Together these used 2.0 vCPU-hours."]}}